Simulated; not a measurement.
{"formula": "Fe3Al", "space_group": "Pm-3m", "property": "Bader charges", "method": {"name": "r²SCAN, with Bader's analysis of the density", "program": "our DFT code", "known_error": "In our tests on over 100 crystals, our DFT code's and VASP's mean charges of an element differed by 0.01 e in the median, and by about 0.3 e at most, in perchlorates, where our DFT code's match a calculation with all the electrons."}, "notes": ["A Bader charge is not an oxidation state: in a salt it's usually smaller, and in an alloy it also counts how the atoms share the space.", "Our own script averages the atoms' charges, and gives any maximum of the density on a bond between two like atoms of a non-metal or metalloid to those atoms.", "Electrons between the atoms, as in an electride, count as an atom's unless the density has a maximum there.", "The remaining notes are on the crystal's structure and ground state.", "r²SCAN puts the magnetic metals Cr, Fe and Co too low in energy beside many of their compounds, so one that has been made can seem unstable, most of all where that element is among its competing phases.", "r²SCAN can give a metal moments that are too large, or that the real one lacks, and can choose the wrong order."], "caution": "The crystal's structure or ground state is in some doubt; see the notes after the results.", "values": {"mean_charges_e": {"Fe": -0.46, "Al": 1.38}, "mean_basin_volumes_Å3": {"Fe": 13.6, "Al": 7.6}}, "structure": {"cell": {"a": 3.643}, "sites": [["Fe", "3c", 0, 0.5, 0.5], ["Al", "1a", 0, 0, 0]], "relaxed_in": "r²SCAN", "starting_structure": "a calculated one from the Open Quantum Materials Database"}, "ground_state": {"method": "r²SCAN", "program": "our DFT code", "energy_above_hull_meV_per_atom": 12, "magnetic_order": "ferromagnetic"}, "notes_on_the_results": {"notes": ["The remaining notes are on the crystal's structure and ground state.", "The crystal lies 12 meV per atom above another structure of this formula, one from our own calculations in space group R-3m."]}, "run_times": {"this_property": ["Our DFT code, r²SCAN single point with Bader charges (4 atoms, 4,394 k-points, spin-polarised): 30 s on 4 vCPUs (AMD EPYC)."]}}